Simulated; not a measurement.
{"material": "amorphous SiO₂/largely crystalline HfO₂ with an oxide layer of 75% Tb and 25% Y", "family": "dipole layers between amorphous silica and largely crystalline hafnia", "design": {"dopant": "Tb", "codopant": "Y", "share": 25}, "added_cations_1e14_per_cm2": {"Tb": 5.44, "Y": 1.81}, "method": "Learned potentials made this structure. NEP89 quenched the two films, and PET-MAD relaxed them, and then, with every mass set to 25 u, melted the middle of the stack at 5000 K, held it at 3200 K for 4.5 ps, cooled it to 1400 K in 9 ps and then to 100 K, and relaxed it. r²SCAN in our DFT code at 500 eV (PAW, Γ point, dipole correction) then relaxed it for up to 12 steps, towards 0.12 eV/Å. Atoms tagged 0 stayed where the potentials put them, and those tagged 2 moved as one body. The undoped stacks' and crystalline oxides' values were calculated beforehand in our DFT code, with the same PAW files. A threshold shift is the vacuum step of a blank, which is the same stack with a layer of HfO₂, less this stack's. The learned potential is poor for open 4f shells, so it melted Y in place of Tb, and only the DFT relaxation tells the two apart. There Tb is trivalent, with its 4f electrons held in the core, so their levels are left out of the gap.", "check_against_measurements": "This method missed its check: for six elements, differences between mean shifts were 0.32 V off, where 0.25 was allowed and predicting no change gives 0.44. That supports a large change's direction, and not its size. The other quantities are unchecked. No measured shift was compared for Tb. Measured with Y alone, in other stacks: −0.14 V for 0.1 nm of its oxide, and −0.22 V for 0.7 nm (Zheng et al., IEEE Transactions on Electron Devices, 2022).", "limits": "There is no silicon channel, gate metal or fixed charge, and the layer was put at the interface by hand. The potentials have no explicit long-range electrostatics. PET-MAD's energies favour large dipoles more than r²SCAN's do, so it probably exaggerates differences between layers. The slab's free faces can set its gap. The melt's height is fixed by an assumed volume for each oxide, which the added thickness mostly repeats.", "note": "This is one small glass. Its step scatters from glass to glass by 0.6 to 1.2 V, depending on the layer, so only the mean of many is a prediction. A state's shares are as our DFT code divides it among the atoms, and another division would give other shares.", "caution": "Some of these results are doubtful; see the notes after them.", "zero_of_the_shifts": "The blank only adds HfO₂ to HfO₂, which should shift nothing, yet its vacuum step lies 0.26 ± 0.05 V from that of the stack with no layer, for an unknown cause. So the zero of these shifts is unsure by about that much, and those from the blank were mostly more negative than the measured ones.", "threshold_shift_of_all_cells_V": {"mean": -0.45, "standard_error": 0.07, "cells": 126, "mean_from_the_stack_with_no_layer": -0.193}, "r2SCAN": {"vacuum_step_hafnia_less_silica_eV": -0.844, "slab_gap_eV": 4.231, "highest_filled_state_shares": {"Si": 0.0, "O": 0.94, "Hf": 0.04, "Y": 0.0, "Tb": 0.02}, "lowest_empty_state_shares": {"Si": 0.07, "O": 0.6, "Hf": 0.06, "Y": 0.08, "Tb": 0.19}, "threshold_shift_V": -0.951, "largest_force_left_eV_per_angstrom": 0.497, "dopants": {"Tb": {"effective_coordination_number": 4.78, "oxygen_bond_angstrom": 2.248, "share_of_its_oxygens_on_Si": 0.28, "share_of_its_oxygens_on_Hf": 0.8}, "Y": {"effective_coordination_number": 5.31, "oxygen_bond_angstrom": 2.227, "share_of_its_oxygens_on_Si": 0.22, "share_of_its_oxygens_on_Hf": 0.78}}, "Si_O_Si_bridges": 44, "oxygens_on_one_Si": 8, "O_O_bonds": 0}, "structure_from_the_learned_potentials": {"cell_angstrom": [10.5, 10.5, 29.0], "elements": "Si O O Si O O Si O O O O O O O O O O O Si Si O Si O O O O Si Si O O Si O O Si Si O Si O Si Si O O O O Si Si O O O O O O O Si Si O O O Si Si Si O O Si O O O Si O O O Si O O O O Hf O O O O Hf O O O O Hf O O O O O O Hf O Hf O O Hf O O O O Hf Hf Hf Hf Hf O Hf Hf Hf Hf O Hf Hf Hf O Hf O O O O Hf O Hf O O O O O O O O O O Hf O O Hf O Hf O O O Y O Tb O O Tb Tb Tb Y Tb O O O O O O Tb O O", "tags": "00100110100011011001000010011011101100100111100001101101110010010111010111121121111211222212122221221222112121112122112211122111221212221122211211111111111111111111", "positions_angstrom": [[9.808, 4.388, 5.939], [6.827, 3.411, 7.733], [9.999, 8.323, 11.138], [0.954, 9.727, 6.386], [6.502, 7.398, 5.39], [4.837, 6.942, 9.912], [3.003, 4.543, 9.186], [2.878, 5.903, 8.295], [8.203, 7.588, 9.709], [0.759, 0.532, 5.401], [5.803, 4.938, 5.942], [9.678, 7.114, 7.394], [5.688, 5.727, 12.104], [4.938, 2.656, 12.789], [9.866, 4.404, 7.554], [2.998, 8.398, 9.008], [7.163, 1.092, 12.369], [4.779, 7.23, 7.228], [6.358, 0.833, 6.374], [8.473, 0.311, 13.074], [8.28, 4.0, 5.545], [10.03, 7.358, 5.831], [0.396, 3.266, 5.446], [7.738, 0.859, 7.273], [6.525, 4.782, 9.872], [0.888, 8.255, 5.705], [6.811, 3.658, 6.136], [10.012, 9.895, 10.579], [2.874, 9.448, 11.411], [4.859, 0.7, 7.09], [10.416, 4.375, 9.135], [1.548, 8.217, 13.644], [7.221, 3.682, 12.169], [3.263, 0.778, 7.525], [5.875, 3.505, 9.062], [3.44, 4.964, 10.739], [3.914, 7.117, 8.571], [10.159, 9.804, 7.408], [6.264, 2.34, 11.868], [6.037, 6.415, 6.586], [4.265, 3.652, 8.552], [9.845, 3.395, 16.572], [5.953, 2.341, 10.244], [1.522, 3.927, 9.132], [4.332, 6.228, 11.275], [0.844, 1.93, 6.251], [7.196, 6.24, 7.744], [6.655, 10.052, 5.393], [10.175, 5.834, 5.264], [2.684, 9.396, 16.144], [10.305, 5.924, 9.821], [2.39, 1.992, 6.814], [0.963, 10.067, 9.902], [2.852, 8.572, 12.796], [7.415, 8.677, 5.788], [9.68, 0.33, 11.89], [9.69, 3.442, 10.212], [3.228, 0.552, 9.158], [9.21, 0.554, 7.92], [8.287, 7.394, 8.163], [3.199, 10.412, 15.025], [6.299, 2.237, 5.53], [8.869, 8.301, 5.143], [2.548, 9.717, 9.85], [10.222, 1.77, 7.451], [8.356, 6.008, 11.621], [3.608, 7.156, 12.369], [7.047, 5.095, 11.361], [7.6, 8.695, 7.43], [9.002, 0.088, 9.477], [2.43, 9.941, 7.054], [9.329, 6.917, 10.655], [4.895, 5.576, 18.102], [8.115, 8.052, 17.945], [9.456, 4.319, 13.778], [6.347, 9.017, 23.845], [6.308, 4.144, 18.67], [6.462, 7.919, 19.913], [2.849, 9.019, 23.847], [1.436, 3.111, 18.638], [9.824, 7.955, 19.88], [10.11, 4.24, 18.413], [4.302, 1.107, 15.217], [4.594, 6.614, 21.843], [1.049, 5.654, 18.0], [3.63, 4.029, 15.092], [4.592, 2.616, 23.419], [9.845, 6.578, 23.804], [1.096, 9.338, 22.034], [2.846, 3.764, 23.857], [8.139, 0.133, 18.252], [6.343, 1.323, 23.79], [6.574, 9.695, 16.322], [2.846, 10.454, 22.314], [1.088, 1.368, 21.834], [6.348, 10.454, 22.317], [4.592, 1.363, 21.834], [8.154, 5.155, 18.211], [9.847, 10.458, 22.32], [9.847, 9.021, 23.852], [9.929, 5.448, 20.157], [4.597, 9.336, 22.028], [8.096, 1.367, 21.838], [4.597, 7.87, 23.424], [9.778, 9.382, 18.39], [7.985, 1.538, 19.691], [1.093, 2.616, 23.424], [4.764, 1.53, 19.732], [6.34, 3.765, 23.847], [1.147, 6.892, 19.678], [8.146, 6.749, 19.649], [0.903, 1.526, 19.709], [8.098, 7.87, 23.425], [6.397, 5.451, 20.223], [6.344, 5.204, 22.323], [2.844, 5.205, 22.33], [4.626, 6.893, 19.688], [9.878, 9.516, 16.179], [1.096, 7.872, 23.429], [9.844, 1.325, 23.795], [2.839, 8.01, 19.948], [1.041, 8.265, 18.024], [1.645, 2.986, 12.842], [9.846, 5.208, 22.33], [8.099, 6.616, 21.842], [8.678, 4.793, 15.421], [9.844, 0.169, 20.174], [6.33, 0.163, 20.156], [8.096, 4.09, 22.037], [8.1, 9.339, 22.032], [2.887, 5.454, 20.044], [2.846, 6.577, 23.8], [0.732, 0.479, 17.994], [2.842, 1.323, 23.785], [1.095, 4.091, 22.042], [6.349, 6.574, 23.795], [3.177, 2.545, 13.906], [2.832, 0.641, 20.016], [4.591, 4.087, 22.032], [8.094, 2.618, 23.424], [9.843, 3.767, 23.856], [6.39, 9.325, 18.359], [6.351, 2.783, 20.231], [1.092, 6.619, 21.846], [7.066, 6.124, 15.017], [0.848, 7.935, 15.721], [7.285, 2.491, 17.964], [7.933, 8.184, 15.472], [9.189, 1.369, 14.1], [1.92, 0.984, 14.751], [10.077, 2.915, 12.342], [5.635, 4.693, 14.347], [10.478, 1.208, 15.896], [2.911, 9.531, 18.321], [6.209, 1.373, 16.342], [4.912, 0.393, 18.07], [9.65, 2.709, 19.679], [4.672, 8.258, 18.163], [3.748, 9.565, 13.748], [8.116, 9.393, 13.651], [6.906, 3.419, 15.407], [2.984, 4.5, 17.954], [9.643, 6.593, 15.678], [4.516, 3.01, 18.393]]}, "structure_after_r2SCAN": {"cell_angstrom": [10.5, 10.5, 29.0], "elements": "Si O O Si O O Si O O O O O O O O O O O Si Si O Si O O O O Si Si O O Si O O Si Si O Si O Si Si O O O O Si Si O O O O O O O Si Si O O O Si Si Si O O Si O O O Si O O O Si O O O O Hf O O O O Hf O O O O Hf O O O O O O Hf O Hf O O Hf O O O O Hf Hf Hf Hf Hf O Hf Hf Hf Hf O Hf Hf Hf O Hf O O O O Hf O Hf O O O O O O O O O O Hf O O Hf O Hf O O O Y O Tb O O Tb Tb Tb Y Tb O O O O O O Tb O O", "tags": "00100110100011011001000010011011101100100111100001101101110010010111010111121121111211222212122221221222112121112122112211122111221212221122211211111111111111111111", "positions_angstrom": [[9.808, 4.388, 5.939], [6.827, 3.411, 7.733], [10.099, 8.277, 11.057], [0.954, 9.727, 6.386], [6.502, 7.398, 5.39], [4.88, 6.898, 9.867], [3.02, 4.539, 9.178], [2.878, 5.903, 8.295], [8.229, 7.555, 9.714], [0.759, 0.532, 5.401], [5.803, 4.938, 5.942], [9.678, 7.114, 7.394], [5.784, 5.625, 12.102], [5.093, 2.557, 12.737], [9.866, 4.404, 7.554], [3.001, 8.4, 8.941], [7.203, 0.931, 12.212], [4.779, 7.23, 7.228], [6.358, 0.833, 6.374], [8.412, 0.036, 12.935], [8.28, 4.0, 5.545], [10.03, 7.358, 5.831], [0.396, 3.266, 5.446], [7.738, 0.859, 7.273], [6.559, 4.74, 9.869], [0.888, 8.255, 5.705], [6.811, 3.658, 6.136], [10.07, 9.852, 10.556], [3.032, 9.457, 11.273], [4.859, 0.7, 7.09], [10.445, 4.372, 9.092], [1.747, 8.263, 13.407], [7.321, 3.557, 12.084], [3.263, 0.778, 7.525], [5.878, 3.487, 9.053], [3.502, 4.91, 10.719], [3.914, 7.117, 8.571], [10.159, 9.804, 7.408], [6.36, 2.24, 11.771], [6.037, 6.415, 6.586], [4.265, 3.652, 8.552], [10.422, 2.932, 16.114], [5.987, 2.272, 10.164], [1.543, 3.908, 9.121], [4.46, 6.133, 11.233], [0.844, 1.93, 6.251], [7.196, 6.24, 7.744], [6.655, 10.052, 5.393], [10.175, 5.834, 5.264], [3.243, 9.013, 15.781], [10.354, 5.897, 9.791], [2.39, 1.992, 6.814], [1.008, 10.098, 9.884], [3.083, 8.549, 12.606], [7.415, 8.677, 5.788], [9.774, 0.283, 11.908], [9.692, 3.385, 10.084], [3.246, 0.589, 9.14], [9.21, 0.554, 7.92], [8.287, 7.394, 8.163], [3.604, 10.202, 14.791], [6.299, 2.237, 5.53], [8.869, 8.301, 5.143], [2.587, 9.728, 9.776], [10.222, 1.77, 7.451], [8.436, 5.937, 11.6], [3.731, 7.081, 12.278], [7.137, 4.998, 11.356], [7.6, 8.695, 7.43], [9.039, 0.077, 9.487], [2.43, 9.941, 7.054], [9.374, 6.877, 10.633], [5.571, 5.049, 17.416], [8.773, 7.499, 17.488], [9.614, 3.747, 13.534], [7.044, 8.446, 23.311], [6.995, 3.561, 17.939], [7.123, 7.352, 19.437], [3.545, 8.448, 23.312], [2.101, 2.559, 18.128], [10.491, 7.362, 19.423], [10.827, 3.696, 17.944], [4.67, 0.918, 15.021], [5.29, 6.043, 21.308], [1.704, 5.149, 17.489], [3.754, 3.879, 15.021], [5.288, 2.045, 22.884], [10.542, 6.007, 23.269], [1.792, 8.767, 21.499], [3.542, 3.194, 23.322], [8.856, -0.424, 17.718], [7.039, 0.752, 23.255], [7.15, 9.151, 15.876], [3.542, 9.882, 21.779], [1.784, 0.797, 21.299], [7.044, 9.883, 21.782], [5.288, 0.792, 21.299], [8.87, 4.64, 17.605], [10.543, 9.887, 21.785], [10.544, 8.45, 23.317], [10.594, 4.871, 19.644], [5.293, 8.765, 21.493], [8.792, 0.796, 21.303], [5.294, 7.299, 22.889], [10.436, 8.793, 17.967], [8.675, 0.975, 19.173], [1.789, 2.045, 22.889], [5.466, 1.012, 19.21], [7.037, 3.194, 23.312], [1.849, 6.337, 19.191], [8.795, 6.177, 19.136], [1.582, 0.975, 19.2], [8.795, 7.299, 22.89], [7.056, 4.858, 19.594], [7.04, 4.634, 21.788], [3.541, 4.634, 21.795], [5.322, 6.281, 19.139], [10.467, 8.917, 15.767], [1.793, 7.301, 22.894], [10.54, 0.754, 23.26], [3.553, 7.431, 19.469], [1.728, 7.754, 17.613], [1.964, 2.673, 12.564], [10.542, 4.637, 21.796], [8.795, 6.045, 21.307], [9.114, 4.448, 15.227], [10.532, -0.403, 19.678], [7.034, -0.39, 19.637], [8.793, 3.519, 21.502], [8.796, 8.768, 21.497], [3.59, 4.894, 19.51], [3.542, 6.006, 23.265], [1.322, -0.054, 17.51], [3.538, 0.752, 23.25], [1.791, 3.52, 21.507], [7.045, 6.003, 23.26], [3.383, 2.356, 13.817], [3.516, 0.104, 19.502], [5.287, 3.516, 21.497], [8.79, 2.047, 22.889], [10.539, 3.196, 23.321], [7.059, 8.769, 17.888], [7.07, 2.237, 19.612], [1.788, 6.048, 21.311], [7.603, 5.833, 14.728], [1.465, 7.394, 15.393], [8.044, 1.856, 17.408], [8.572, 7.816, 14.946], [8.809, 0.78, 14.338], [2.257, 0.697, 14.57], [10.408, 2.627, 11.994], [5.883, 4.614, 14.488], [10.737, 0.704, 15.67], [3.63, 8.982, 17.902], [6.845, 0.856, 15.828], [5.595, -0.164, 17.598], [10.336, 2.14, 19.168], [5.358, 7.686, 17.656], [4.136, 9.467, 13.446], [8.146, 9.005, 13.098], [7.111, 3.336, 15.597], [3.628, 3.937, 17.371], [10.244, 6.104, 15.193], [5.198, 2.454, 17.841]]}, "notes_on_the_results": {"known_limit": "Where our DFT code holds a lanthanide's 4f shell in the core, it uses pslibrary's PAW files with an added f projector. That projector was set by agreement with VASP, so a repeat in VASP isn't wholly independent. "}, "run_times": ["melt and quench of 2 cells with the learned potential PET-MAD, 64 runs (164 atoms): 2,499 to 4,549 s each on 4 vCPUs (AMD EPYC, Intel Xeon).", "r²SCAN relaxation in our DFT code, 127 runs (164 atoms): 147 to 1,082 s each on 16 vCPUs (AMD EPYC, Intel Xeon).", "HSE06 single point in our DFT code, 4 runs (164 atoms): 562 to 1,181 s each on 16 vCPUs (AMD EPYC, Intel Xeon)."]}